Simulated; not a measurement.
{"material": "amorphous SiO₂/largely crystalline HfO₂ with an oxide layer of 75% Sn and 25% Ti", "family": "dipole layers between amorphous silica and largely crystalline hafnia", "design": {"dopant": "Ti", "codopant": "Sn", "share": 75}, "added_cations_1e14_per_cm2": {"Sn": 5.44, "Ti": 1.81}, "method": "Learned potentials made this structure. NEP89 quenched the two films, and PET-MAD relaxed them, and then, with every mass set to 25 u, melted the middle of the stack at 5000 K, held it at 3200 K for 4.5 ps, cooled it to 1400 K in 9 ps and then to 100 K, and relaxed it. r²SCAN at 500 eV (PAW, Γ point, dipole correction) then relaxed it for up to 12 steps, towards 0.12 eV/Å. Atoms tagged 0 stayed where the potentials put them, and those tagged 2 moved as one body. The undoped stacks' and crystalline oxides' values were calculated beforehand in the DFT code, with the same PAW files. A threshold shift is the vacuum step of a blank, which is the same stack with a layer of HfO₂, less this stack's.", "check_against_measurements": "This method missed its check: for six elements, differences between mean shifts were 0.32 V off, where 0.25 was allowed and predicting no change gives 0.44. That supports a large change's direction, and not its size. The other quantities are unchecked. No measured shift was compared for Sn. Measured with Ti alone, in other stacks: about +0.25 V for 1 nm of its oxide (Maeng et al., Applied Physics Letters 96, 082905, 2010).", "limits": "There is no silicon channel, gate metal or fixed charge, and the layer was put at the interface by hand. The potentials have no explicit long-range electrostatics. PET-MAD's energies favour large dipoles more than r²SCAN's do, so it probably exaggerates differences between layers. The slab's free faces can set its gap. The melt's height is fixed by an assumed volume for each oxide, which the added thickness mostly repeats.", "note": "This is one small glass. Its step scatters from glass to glass by 0.6 to 1.2 V, depending on the layer, so only the mean of many is a prediction. A state's shares are as the DFT code divides it among the atoms, and another division would give other shares.", "zero_of_the_shifts": "The blank only adds HfO₂ to HfO₂, which should shift nothing, yet its vacuum step lies 0.26 ± 0.05 V from that of the stack with no layer, for an unknown cause. So the zero of these shifts is unsure by about that much, and those from the blank were mostly more negative than the measured ones. This layer's mean shift is negative from the blank and positive from the stack with no layer, so the calculation doesn't show which way it moves a threshold.", "threshold_shift_of_all_cells_V": {"mean": -0.177, "standard_error": 0.064, "cells": 120, "mean_from_the_stack_with_no_layer": 0.059}, "r2SCAN": {"vacuum_step_hafnia_less_silica_eV": -0.951, "slab_gap_eV": 0.851, "highest_filled_state_shares": {"O": 0.94, "Si": 0.06, "Hf": 0.0, "Sn": 0.0, "Ti": 0.0}, "lowest_empty_state_shares": {"O": 0.53, "Si": 0.05, "Hf": 0.0, "Sn": 0.41, "Ti": 0.0}, "threshold_shift_V": -0.666, "largest_force_left_eV_per_angstrom": 0.062, "dopants": {"Sn": {"effective_coordination_number": 5.1, "oxygen_bond_angstrom": 2.034, "share_of_its_oxygens_on_Si": 0.38, "share_of_its_oxygens_on_Hf": 0.5}, "Ti": {"effective_coordination_number": 3.92, "oxygen_bond_angstrom": 1.81, "share_of_its_oxygens_on_Si": 0.29, "share_of_its_oxygens_on_Hf": 0.29}}, "Si_O_Si_bridges": 42, "oxygens_on_one_Si": 12, "O_O_bonds": 0}, "structure_from_the_learned_potentials": {"cell_angstrom": [10.5, 10.5, 29.0], "elements": "O O O O Si O Si O O O O O Si O O Si Si Si O Si Si O O O Si O Si O O Si O O O Si O O O O O Si Si O O Si O O O O O Si Si O O O O O O Si Si O Si O O O Si Si O O Si O O Si O O Hf Hf O O O O O O O O O Hf Hf O Hf O Hf Hf Hf Hf O O Hf O Hf O O O O O O O O Hf Hf O Hf Hf Hf O O O Hf O O O O O O Hf O Hf O O O O O O Hf Hf O O O Hf O O O O Hf Hf O O Sn O Sn Sn O O O O Ti O Sn O Ti O O Sn O O Sn O O O", "tags": "101100001101111010111001000011101101111100010001011101000000111001010010112112121122211212111222212212111212222211222221211211111212212111122212111111111111111111111111", "positions_angstrom": [[4.341, 5.981, 10.374], [8.443, 6.073, 7.644], [5.808, 4.54, 12.034], [7.236, 7.88, 11.448], [9.724, 2.888, 8.125], [2.887, 0.908, 7.83], [4.263, 3.494, 6.797], [10.034, 6.24, 5.634], [0.71, 9.14, 9.988], [2.07, 0.138, 11.559], [4.219, 4.968, 6.13], [9.342, 6.133, 10.28], [3.465, 1.822, 9.104], [1.781, 6.235, 9.809], [1.825, 4.059, 14.705], [7.697, 0.242, 5.655], [1.322, 1.591, 11.348], [8.454, 5.959, 6.01], [7.301, 1.075, 11.091], [2.617, 3.708, 13.339], [4.633, 5.642, 11.926], [3.634, 6.554, 7.992], [2.22, 6.694, 5.828], [10.189, 1.404, 11.401], [1.938, 1.7, 6.743], [7.77, 4.581, 5.42], [6.352, 8.117, 5.914], [4.83, 7.526, 5.77], [7.322, 4.455, 9.462], [5.944, 0.272, 10.598], [8.342, 3.29, 11.779], [3.028, 2.708, 6.041], [8.908, 8.847, 8.854], [8.543, 5.29, 9.053], [8.655, 2.882, 6.938], [9.048, 2.039, 9.323], [4.962, 7.103, 12.58], [3.238, 5.011, 12.566], [2.12, 2.139, 10.012], [8.678, 1.953, 10.909], [7.491, 9.409, 8.298], [9.236, 10.458, 5.211], [0.541, 7.594, 7.729], [0.83, 7.356, 13.178], [6.641, 9.567, 5.182], [3.904, 3.24, 8.39], [10.012, 4.357, 8.76], [6.461, 9.847, 9.414], [6.643, 8.289, 7.497], [3.258, 6.823, 9.538], [7.221, 4.086, 12.734], [6.575, 8.69, 13.88], [7.672, 0.173, 7.289], [1.88, 8.138, 12.23], [0.144, 10.117, 7.496], [0.609, 8.67, 5.327], [5.844, 3.1, 6.626], [0.024, 8.908, 8.577], [0.727, 7.261, 6.128], [7.322, 1.73, 5.103], [2.021, 9.106, 10.956], [1.551, 2.895, 12.338], [3.187, 8.423, 10.014], [1.306, 0.767, 5.571], [0.179, 10.134, 5.866], [6.009, 8.356, 12.406], [0.671, 2.4, 7.544], [7.951, 5.459, 13.179], [3.73, 6.478, 6.395], [7.495, 7.1, 5.368], [4.681, 1.173, 9.997], [7.357, 3.101, 6.009], [10.464, 7.295, 18.396], [5.091, 1.894, 20.211], [7.465, 7.137, 23.469], [3.754, 5.326, 18.684], [10.121, 8.928, 16.444], [8.612, 1.888, 23.897], [9.378, 3.581, 14.978], [8.939, 3.639, 22.084], [7.578, 8.832, 20.076], [10.348, 8.844, 20.313], [3.362, 5.384, 23.895], [0.965, 3.635, 21.891], [0.926, 8.887, 23.85], [1.314, 0.258, 19.821], [1.169, 3.627, 19.771], [8.614, 8.886, 23.897], [6.413, 3.554, 19.747], [6.213, 3.64, 21.885], [3.939, 8.747, 17.992], [3.758, 1.99, 18.417], [1.346, 7.253, 19.85], [7.465, 3.638, 23.471], [3.368, 8.891, 23.894], [6.172, 8.889, 23.838], [4.804, 8.89, 22.364], [4.458, 10.44, 14.487], [10.056, 8.888, 22.375], [3.367, 1.888, 23.893], [2.403, 3.769, 18.11], [3.684, 3.638, 22.076], [10.331, 5.431, 20.17], [6.795, 3.176, 13.998], [9.96, 1.667, 16.581], [3.688, 7.138, 22.084], [4.989, 3.723, 18.334], [4.804, 1.89, 22.364], [7.468, 0.136, 23.47], [0.923, 1.889, 23.852], [10.056, 1.889, 22.376], [2.218, 3.636, 23.474], [6.323, 0.068, 19.73], [4.705, 0.14, 18.453], [8.937, 7.141, 22.079], [6.167, 5.388, 23.841], [2.218, 7.138, 23.475], [6.214, 7.136, 21.883], [0.966, 7.14, 21.89], [7.622, 5.167, 19.612], [3.687, 0.14, 22.077], [5.111, 5.379, 20.287], [5.359, 8.905, 16.608], [2.222, 0.137, 23.476], [2.416, 2.002, 20.116], [6.45, 7.099, 19.709], [7.6, 1.919, 19.932], [4.122, 2.003, 16.434], [0.311, 5.95, 12.435], [0.92, 5.392, 23.842], [2.387, 8.979, 19.61], [8.61, 5.39, 23.894], [4.801, 5.387, 22.366], [0.438, 3.611, 16.06], [6.172, 1.89, 23.838], [5.102, 8.779, 20.133], [4.988, 6.945, 18.293], [9.28, 5.562, 18.428], [7.95, 7.166, 18.177], [8.94, 0.138, 22.085], [0.966, 0.137, 21.895], [6.215, 0.137, 21.884], [9.01, 8.9, 18.644], [10.052, 5.391, 22.37], [1.485, 7.107, 14.603], [1.668, 1.16, 15.118], [9.012, 1.768, 18.459], [2.378, 5.425, 20.144], [1.005, 7.388, 16.486], [8.753, 6.86, 12.123], [7.788, 0.041, 18.247], [10.351, 1.915, 20.201], [10.309, 0.038, 18.485], [2.299, 9.034, 16.688], [5.989, 9.815, 15.192], [2.473, 6.824, 17.933], [7.818, 2.495, 15.535], [0.006, 5.55, 16.631], [3.495, 1.392, 14.915], [2.077, 0.859, 17.97], [5.401, 9.745, 11.745], [0.826, 0.064, 16.547], [10.181, 3.62, 18.27], [7.655, 3.03, 17.49], [0.622, 4.944, 10.676], [9.878, 8.117, 13.149], [7.183, 0.659, 15.466], [3.782, 2.638, 13.612]]}, "structure_after_r2SCAN": {"cell_angstrom": [10.5, 10.5, 29.0], "elements": "O O O O Si O Si O O O O O Si O O Si Si Si O Si Si O O O Si O Si O O Si O O O Si O O O O O Si Si O O Si O O O O O Si Si O O O O O O Si Si O Si O O O Si Si O O Si O O Si O O Hf Hf O O O O O O O O O Hf Hf O Hf O Hf Hf Hf Hf O O Hf O Hf O O O O O O O O Hf Hf O Hf Hf Hf O O O Hf O O O O O O Hf O Hf O O O O O O Hf Hf O O O Hf O O O O Hf Hf O O Sn O Sn Sn O O O O Ti O Sn O Ti O O Sn O O Sn O O O", "tags": "101100001101111010111001000011101101111100010001011101000000111001010010112112121122211212111222212212111212222211222221211211111212212111122212111111111111111111111111", "positions_angstrom": [[4.407, 6.033, 10.36], [8.443, 6.073, 7.644], [5.9, 4.625, 12.019], [7.181, 7.818, 11.261], [9.724, 2.888, 8.125], [2.887, 0.908, 7.83], [4.263, 3.494, 6.797], [10.034, 6.24, 5.634], [0.671, 9.127, 10.005], [2.039, 0.168, 11.51], [4.219, 4.968, 6.13], [9.321, 6.083, 10.316], [3.481, 1.819, 9.078], [1.844, 6.014, 9.777], [1.922, 3.9, 14.548], [7.697, 0.242, 5.655], [1.296, 1.616, 11.248], [8.454, 5.959, 6.01], [7.285, 1.127, 11.102], [2.597, 3.726, 13.113], [4.703, 5.698, 11.908], [3.634, 6.554, 7.992], [2.22, 6.694, 5.828], [10.185, 1.41, 11.408], [1.938, 1.7, 6.743], [7.77, 4.581, 5.42], [6.352, 8.117, 5.914], [4.83, 7.526, 5.77], [7.317, 4.389, 9.422], [5.944, 0.308, 10.583], [8.407, 3.336, 11.77], [3.028, 2.708, 6.041], [8.905, 8.838, 8.853], [8.493, 5.282, 9.044], [8.655, 2.882, 6.938], [9.078, 2.04, 9.337], [4.988, 7.153, 12.587], [3.325, 5.051, 12.536], [2.114, 2.125, 9.94], [8.668, 1.976, 10.911], [7.491, 9.409, 8.298], [9.236, 10.458, 5.211], [0.541, 7.594, 7.729], [0.887, 7.299, 13.116], [6.641, 9.567, 5.182], [3.904, 3.24, 8.39], [10.012, 4.357, 8.76], [6.482, 9.894, 9.407], [6.643, 8.289, 7.497], [3.259, 6.782, 9.53], [7.285, 4.137, 12.736], [6.842, 8.655, 13.687], [7.672, 0.173, 7.289], [1.911, 8.124, 12.179], [0.144, 10.117, 7.496], [0.609, 8.67, 5.327], [5.844, 3.1, 6.626], [0.024, 8.908, 8.577], [0.727, 7.261, 6.128], [7.322, 1.73, 5.103], [2.007, 9.116, 10.931], [1.364, 3.274, 11.932], [3.119, 8.384, 9.958], [1.306, 0.767, 5.571], [0.179, 10.134, 5.866], [6.046, 8.37, 12.314], [0.671, 2.4, 7.544], [8.044, 5.49, 13.202], [3.73, 6.478, 6.395], [7.495, 7.1, 5.368], [4.677, 1.186, 9.985], [7.357, 3.101, 6.009], [10.74, 7.231, 18.267], [5.394, 1.82, 20.037], [7.788, 7.064, 23.32], [4.036, 5.244, 18.513], [10.374, 8.853, 16.291], [8.936, 1.814, 23.748], [9.524, 3.501, 14.857], [9.262, 3.565, 21.935], [7.863, 8.782, 19.939], [10.666, 8.775, 20.166], [3.686, 5.31, 23.745], [1.288, 3.561, 21.742], [1.249, 8.813, 23.7], [1.623, 0.169, 19.676], [1.476, 3.553, 19.628], [8.937, 8.812, 23.748], [6.685, 3.475, 19.592], [6.537, 3.566, 21.735], [4.229, 8.689, 17.853], [4.027, 1.912, 18.193], [1.643, 7.162, 19.717], [7.788, 3.564, 23.321], [3.692, 8.817, 23.744], [6.496, 8.815, 23.689], [5.128, 8.816, 22.214], [4.759, 10.442, 14.27], [10.38, 8.814, 22.226], [3.691, 1.814, 23.744], [2.643, 3.702, 17.929], [4.007, 3.564, 21.927], [10.642, 5.383, 20.029], [6.833, 3.235, 13.993], [10.333, 1.632, 16.484], [4.012, 7.065, 21.935], [5.258, 3.633, 18.142], [5.127, 1.816, 22.214], [7.791, 0.063, 23.321], [1.247, 1.816, 23.702], [10.379, 1.815, 22.227], [2.541, 3.563, 23.324], [6.614, 0.023, 19.582], [5.016, 0.094, 18.242], [9.26, 7.067, 21.929], [6.491, 5.315, 23.692], [2.541, 7.064, 23.325], [6.538, 7.063, 21.733], [1.29, 7.067, 21.741], [7.898, 5.096, 19.484], [4.011, 0.067, 21.928], [5.406, 5.296, 20.112], [5.612, 8.853, 16.4], [2.546, 0.064, 23.326], [2.733, 1.926, 19.915], [6.726, 7.036, 19.567], [7.91, 1.865, 19.801], [4.192, 1.991, 16.131], [0.405, 5.866, 12.416], [1.243, 5.318, 23.693], [2.691, 8.89, 19.442], [8.934, 5.317, 23.744], [5.125, 5.314, 22.216], [0.576, 3.582, 15.988], [6.495, 1.817, 23.688], [5.395, 8.734, 19.955], [5.249, 6.894, 18.147], [9.533, 5.506, 18.336], [8.216, 7.111, 18.058], [9.264, 0.064, 21.935], [1.29, 0.063, 21.745], [6.539, 0.063, 21.735], [9.291, 8.834, 18.529], [10.375, 5.317, 22.22], [1.591, 7.015, 14.498], [1.91, 0.78, 14.796], [9.321, 1.688, 18.342], [2.688, 5.333, 19.994], [1.245, 7.322, 16.401], [8.68, 6.948, 12.128], [8.084, -0.01, 18.1], [10.669, 1.832, 20.039], [10.611, -0.053, 18.339], [2.565, 8.92, 16.56], [6.244, 9.791, 15.039], [2.719, 6.701, 17.769], [7.946, 2.496, 15.446], [0.175, 5.505, 16.493], [3.632, 1.309, 14.608], [2.366, 0.76, 17.792], [5.408, 9.749, 11.693], [1.107, -0.04, 16.411], [10.418, 3.573, 18.159], [7.904, 2.958, 17.384], [0.552, 4.955, 10.688], [9.946, 8.086, 13.062], [7.462, 0.631, 15.29], [3.529, 2.427, 13.069]]}, "run_times": ["melt and quench of 2 cells with the learned potential PET-MAD, 64 runs (168 atoms): 2,033 to 5,583 s each on 4 vCPUs (AMD EPYC, Intel Xeon).", "r²SCAN relaxation, 127 runs (168 atoms): 109 to 1,089 s each on 16 vCPUs (AMD EPYC, Intel Xeon).", "HSE06 single point, 3 runs (168 atoms): 490 to 1,494 s each on 16 vCPUs (AMD EPYC, Intel Xeon)."]}